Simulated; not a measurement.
{"what": "The passage of one In atom through monolayer 1H-MoS₂ with two neighbouring S vacancies in the upper face.", "series": ["Metals through monolayer 1H-MoS₂ with two neighbouring S vacancies in the upper face (the metal changes)", "In through openings in monolayer 1H-MoS₂ (the opening changes)"], "method": "Plane-wave PAW DFT in our DFT code, with a smooth cutoff about 450 eV, Gaussian smearing of 0.01 eV, a dipole correction and a search for lower electronic states at each minimum and top. Structures, and every value that names no other method, are from r²SCAN+rVV10 on Γ alone, at its own lattice constant. The values of HSE06+rVV10, rev-vdW-DF2, RPBE are single points at those structures, and not their own minima or saddles. HSE06's rVV10 has our DFT code's own fitted damping. RPBE has no dispersion. Each value under energies includes the change that r²SCAN+rVV10 gave on a Γ-centred 3×3 k-mesh. The periodic cell is neutral, with one guest, and the sheet free-standing, with no substrate, metal film or field. Energies are static, with no zero-point or thermal terms, and with collinear spin and no spin–orbit coupling.", "search": "The learned potential PET-MAD-S 1.6 proposed the structures: it dropped the atom on up to ten spots of each face (or of one, where they're alike) and put it at 16 random places in the sheet, all within 2.3 Å of the defect's middle, and relaxed 14 ways through, of which 2 had their minima relaxed in DFT. The minima and tops given here were then relaxed in r²SCAN+rVV10, with every atom free and the cell fixed, the tops by a climbing elastic band. The atom was also dropped into the widest channel in r²SCAN+rVV10 itself. The path is the lowest over all those hops, which may be joined through copies by symmetry. Hops that looked far lower than the highest weren't climbed. No path was tried on which the atom stays behind in place of one of the sheet's, so a lower route may exist.", "lab_check": "The barriers are unchecked, as we found no measured one for a metal's passage through a known opening. Against related measurements, mostly on supported sheets or bulk crystals, r²SCAN+rVV10 missed two of our marks. Taking a top under the free atom's energy plus 0.3 eV as passable, it gave 4 of 5 reported outcomes (3 of them inferred with DFT's help), but not the only one that was blocked, Au at bilayer silica. For K on graphene it gave a binding 46% (0.46 eV) stronger, and a height just over 7% lower, than those on graphite, against marks of 25% and 7%. It met our marks on 6 bond lengths in graphene's holes (1.2% off on average; 4 are EXAFS fits of N-doped carbon powders) and on adatoms' sites and magnetism (5 of 6 right, but not Co's site).", "known_errors": "The search can miss a lower path or minimum. A second one, with other random starts and twice the effort, moved 5 of 58 random cases' barriers by over 0.1 eV: one down by 0.4 eV (53%), and four up by 8 to 14%. Another learned potential led DFT to a barrier over 0.1 eV lower in 2 of 27 (by 4 to 5%), and to such a deeper minimum in 1 of 28 (by 7% of its binding). Cells about twice as large moved 10 barriers by 0.05 eV on average (1.5% of their mean, but 45% of the smallest), and their binding energies by up to 7%, though the cases that depend most on the k-mesh weren't among them. In 4 cases VASP, on the same structures, differed by up to 0.02 eV in the barrier (at most 8%) and up to 0.13 eV in the binding energy (29% of that one).", "definitions": "A minimum counts if the guest has pulled none of the sheet's atoms from its place and lies within 3.1 Å of the defect's axis, or else only where no other was found. A landing is the lowest such one that an atom dropped from that side relaxed into, which can lie within the sheet, or at which the proposed paths stopped at over 2.1 Å from the middle on that side, if the way from there has the same top. A barrier is the path's top over that landing, so it leaves out the energy to get away again afterwards. The binding energy is the free atom's and the empty sheet's, less that of the deepest minimum that counts, which needn't lie on the path. A height is over the sheet's middle plane, as that lies about the atom. The solid metal is tetragonal In.", "empty_sheet": {"cell": "Mo27S52", "unstrained_lattice_constant_A": 3.172, "faces_are_alike": false, "widest_straight_channel_radius_to_the_nuclei_A": 1.65, "cell_moment_muB": {"r²SCAN+rVV10": 0.0, "HSE06+rVV10": 0.0, "rev-vdW-DF2": 0.0, "RPBE": 0.0}, "highest_filled_and_lowest_empty_level_from_the_upper_vacuum_eV": {"r²SCAN+rVV10": [-6.02, -4.98], "HSE06+rVV10": [-6.29, -4.82]}, "about": "This is the lowest form that was found from starts near the plain cut. One whose atoms have hopped to other sites could be lower.", "largest_move_as_the_opening_relaxed_A": 0.29}, "free_atom_moment_muB": {"r²SCAN+rVV10": 1.0, "HSE06+rVV10": 1.0, "rev-vdW-DF2": 1.0, "RPBE": 1.0}, "energies": {"barrier_from_above_eV": {"r²SCAN+rVV10": 4.82, "HSE06+rVV10": 4.71, "rev-vdW-DF2": 4.95, "RPBE": 5.24}, "barrier_from_below_eV": {"r²SCAN+rVV10": 4.48, "HSE06+rVV10": 4.26, "rev-vdW-DF2": 4.63, "RPBE": 5.01}, "binding_energy_eV": {"r²SCAN+rVV10": 2.63, "HSE06+rVV10": 2.84, "rev-vdW-DF2": 2.48, "RPBE": 1.84}, "top_over_the_free_atom_eV": {"r²SCAN+rVV10": 2.19, "HSE06+rVV10": 1.86, "rev-vdW-DF2": 2.47, "RPBE": 3.4}, "deepest_minimum_over_the_solid_metal_eV": {"r²SCAN+rVV10": 0.01}, "top_over_the_solid_metal_eV": {"r²SCAN+rVV10": 4.83}, "deepest_minimum_over_an_adatom_on_the_perfect_sheet_eV": {"r²SCAN+rVV10": -1.23, "HSE06+rVV10": -1.35, "rev-vdW-DF2": -1.21, "RPBE": -1.16}, "top_over_an_adatom_on_the_perfect_sheet_eV": {"r²SCAN+rVV10": 3.59, "HSE06+rVV10": 3.35, "rev-vdW-DF2": 3.74, "RPBE": 4.07}}, "agreement": {"barrier_from_above": "The 4 functionals span 0.53 eV (11% of r²SCAN+rVV10's value), and agree on the sign.", "binding_energy": "The 4 functionals span 1.00 eV (38% of r²SCAN+rVV10's value), and agree on the sign.", "top_over_the_free_atom": "The 4 functionals span 1.54 eV (70% of r²SCAN+rVV10's value), and agree on the sign."}, "rates": {"about": "log₁₀ of the passages a second of an atom at the upper landing, by Arrhenius's law with an assumed, and not calculated, attempt frequency of 10¹³ per second. It leaves out getting away on the far side, and the atom's leaving by easier ways.", "at_100_C": {"r²SCAN+rVV10": -52.1, "HSE06+rVV10": -50.6, "rev-vdW-DF2": -53.9, "RPBE": -57.8, "spread_in_decades": 7.2}, "at_400_C": {"r²SCAN+rVV10": -23.1, "HSE06+rVV10": -22.3, "rev-vdW-DF2": -24.1, "RPBE": -26.2, "spread_in_decades": 4.0}}, "landing_from_above": {"height_A": 2.9, "nearest_neighbours_A": {"S": [3.12], "Mo": [3.37, 3.39, 3.51]}, "guest_hirshfeld_moment_muB": 0.01, "guest_bader_charge_e": 0.56, "largest_move_of_a_sheet_atom_A": 0.08, "cell_moment_muB": {"r²SCAN+rVV10": 1.0, "HSE06+rVV10": 1.0, "rev-vdW-DF2": 1.0, "RPBE": 1.0}, "highest_filled_and_lowest_empty_level_from_the_upper_vacuum_eV": {"r²SCAN+rVV10": [-5.27, -4.8], "HSE06+rVV10": [-5.61, -4.63]}}, "landing_from_below": {"height_A": -3.75, "nearest_neighbours_A": {"S": [2.85, 2.85, 2.91]}, "guest_hirshfeld_moment_muB": 0.0, "guest_bader_charge_e": 0.72, "largest_move_of_a_sheet_atom_A": 0.08, "cell_moment_muB": {"r²SCAN+rVV10": 1.0, "HSE06+rVV10": 1.0, "rev-vdW-DF2": 1.0, "RPBE": 1.0}, "highest_filled_and_lowest_empty_level_from_the_upper_vacuum_eV": {"r²SCAN+rVV10": [-5.36, -4.95], "HSE06+rVV10": [-5.67, -4.81]}}, "top_of_the_path": {"height_A": 0.59, "nearest_neighbours_A": {"S": [2.58, 2.64], "Mo": [2.6, 2.62, 2.76, 3.1]}, "guest_hirshfeld_moment_muB": 0.03, "guest_bader_charge_e": 0.51, "sheet_bonds_opened": ["Mo–S from 2.35 to 4.53 Å", "Mo–S from 2.37 to 3.75 Å"], "sheet_bonds_made": ["Mo–S from 3.99 to 2.55 Å"], "largest_move_of_a_sheet_atom_A": 2.11, "cell_moment_muB": {"r²SCAN+rVV10": 1.0, "HSE06+rVV10": 1.0, "rev-vdW-DF2": 1.0, "RPBE": 1.0}, "highest_filled_and_lowest_empty_level_from_the_upper_vacuum_eV": {"r²SCAN+rVV10": [-5.54, -5.12], "HSE06+rVV10": [-5.82, -4.99]}, "energy_of_bending_the_sheet_alone_eV": 5.73}, "path": {"about": "From above to below, in r²SCAN+rVV10, without the finer mesh. Energies count from the landing from above, and the images' include the smearing's entropy.", "steps": [{"minimum_eV": 0.0, "height_A": 2.9, "nearest_neighbours_A": {"S": [3.12], "Mo": [3.37, 3.39, 3.51]}}, {"hop": "climbed", "top_eV": 4.77, "images_height_A": [2.9, 2.11, 1.83, 0.59, -0.41, -1.04, -1.97, -3.0, -3.75], "images_eV": [0.0, 1.66, 4.38, 4.77, 4.55, 4.54, 4.55, 3.12, 0.35], "images_cell_moment_muB": [1.0, 1.0, 1.0, 1.0, 1.0, 1.0, 1.0, 1.0, 1.0]}, {"minimum_eV": 0.35, "height_A": -3.75, "nearest_neighbours_A": {"S": [2.85, 2.85, 2.91]}}], "crosses_this_far_from_the_axis_A": 1.2}, "structures": {"about": "Cartesian positions in Å, from r²SCAN+rVV10, of the guest and of 24 of the sheet's atoms about its way.", "cell": [[14.276, 8.242, 0.0], [-14.276, 8.242, 0.0], [0.0, 0.0, 17.0]], "empty": ["Mo 2.29 -0.49 -0.14", "S 3.82 -1.36 1.50", "S 3.97 -1.36 -1.61", "S -3.85 1.38 1.53", "S -3.96 1.39 -1.58", "Mo -0.72 -0.41 -0.17", "S 0.77 -1.40 -1.71", "Mo -2.32 2.27 -0.09", "S -0.82 1.36 -1.71", "S -2.33 4.05 1.52", "S -2.41 4.12 -1.60", "Mo 0.72 2.22 -0.14", "S 2.13 1.23 1.49", "S 2.38 1.37 -1.64", "Mo -0.80 5.00 -0.04", "S 0.73 3.99 1.50", "S 0.81 4.11 -1.61", "Mo -2.32 -3.16 -0.01", "S -0.73 -4.03 1.53", "S -0.78 -4.13 -1.58", "Mo 0.80 -3.15 -0.09", "Mo -3.89 -0.43 -0.01", "S -2.17 -1.25 1.49", "S -2.34 -1.35 -1.62"], "landing_from_above": ["In -0.77 1.56 2.77", "Mo 2.31 -0.49 -0.14", "S 3.84 -1.37 1.50", "S 3.98 -1.37 -1.61", "S -3.88 1.39 1.53", "S -4.00 1.37 -1.60", "Mo -0.71 -0.40 -0.15", "S 0.77 -1.39 -1.69", "Mo -2.39 2.28 -0.12", "S -0.83 1.37 -1.70", "S -2.35 4.05 1.52", "S -2.40 4.15 -1.61", "Mo 0.77 2.18 -0.17", "S 2.19 1.22 1.50", "S 2.41 1.36 -1.65", "Mo -0.80 5.01 -0.03", "S 0.74 3.97 1.48", "S 0.80 4.12 -1.60", "Mo -2.32 -3.15 0.00", "S -0.72 -4.02 1.54", "S -0.77 -4.12 -1.57", "Mo 0.81 -3.14 -0.07", "Mo -3.91 -0.43 -0.01", "S -2.18 -1.26 1.51", "S -2.34 -1.34 -1.60"], "landing_from_below": ["In -0.78 -0.45 -3.88", "Mo 2.32 -0.43 -0.17", "S 3.82 -1.34 1.48", "S 3.99 -1.36 -1.61", "S -3.86 1.37 1.54", "S -3.98 1.39 -1.58", "Mo -0.77 -0.44 -0.17", "S 0.80 -1.39 -1.70", "Mo -2.34 2.24 -0.09", "S -0.80 1.38 -1.70", "S -2.33 4.02 1.52", "S -2.40 4.12 -1.59", "Mo 0.79 2.22 -0.17", "S 2.19 1.26 1.49", "S 2.43 1.40 -1.67", "Mo -0.79 4.99 -0.03", "S 0.75 3.98 1.48", "S 0.81 4.13 -1.61", "Mo -2.33 -3.18 -0.02", "S -0.74 -4.03 1.54", "S -0.78 -4.15 -1.59", "Mo 0.77 -3.15 -0.10", "Mo -3.92 -0.43 -0.02", "S -2.20 -1.27 1.50", "S -2.38 -1.37 -1.63"], "top_of_the_path": ["In -1.06 0.53 0.70", "Mo 2.40 -0.47 0.06", "S 3.91 -1.42 1.59", "S 3.91 -1.35 -1.56", "S -3.92 1.49 1.49", "S -4.04 1.38 -1.63", "Mo 0.13 -1.70 1.27", "S 0.56 -1.35 -1.06", "Mo -2.50 2.51 -0.21", "S -0.81 1.59 -1.70", "S -2.39 4.18 1.46", "S -2.44 4.29 -1.73", "Mo 0.76 2.42 -0.13", "S 2.25 1.40 1.54", "S 2.36 1.36 -1.56", "Mo -0.81 5.07 -0.10", "S 0.72 4.14 1.50", "S 0.83 4.21 -1.65", "Mo -2.42 -3.22 0.01", "S -0.74 -4.08 1.58", "S -0.88 -4.17 -1.63", "Mo 0.89 -3.48 -0.20", "Mo -3.93 -0.40 0.01", "S -2.34 -1.48 1.69", "S -2.39 -1.40 -1.49"]}, "run_times": ["relaxation with r²SCAN+rVV10 in our DFT code (3 atoms): 6 s on 8 vCPUs (AMD EPYC).", "starting structures, relaxed by the learned potential PET-MAD-S 1.6 (79 atoms): 52 s on 4 vCPUs (AMD EPYC).", "r²SCAN+rVV10 relaxations in our DFT code, with searches for lower electronic states, 26 runs (79 to 80 atoms): 93 to 432 s each on 16 vCPUs (AMD EPYC).", "a search for resting places and paths, by the learned potential PET-MAD-S 1.6 (80 atoms): 1,319 s on 8 vCPUs (AMD EPYC).", "r²SCAN+rVV10 climbing elastic band in our DFT code, with a search for lower electronic states at its top, 3 runs (80 atoms): 1,734 to 5,462 s each on 16 vCPUs (AMD EPYC, Intel Xeon).", "single points in our DFT code, with searches for lower electronic states, by r²SCAN+rVV10, rev-vdW-DF2, RPBE, 5 runs (1 to 80 atoms): 237 to 561 s each on 16 vCPUs (AMD EPYC).", "HSE06+rVV10 single point in our DFT code, started from r²SCAN+rVV10's, with searches for lower electronic states, 4 runs (79 to 80 atoms): 28 to 47 s each on one H200.", "single points in our DFT code, with searches for lower electronic states, by r²SCAN+rVV10 (79 atoms): 395 s on 16 vCPUs (AMD EPYC).", "HSE06+rVV10 single point in our DFT code, started from r²SCAN+rVV10's, with searches for lower electronic states (1 atoms): 30 s on one H100.", "r²SCAN+rVV10 relaxation of the solid metal in our DFT code (1 atoms): 17 s on 8 vCPUs (AMD EPYC)."]}